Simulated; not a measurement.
{"title": "As₂(g) → As₂*, on GaP(110)", "sort": "adsorption of a growth species", "process": "epitaxy on GaP from the vapour, or its doping, pretreatment or contamination", "equation": "As₂(g) → As₂*", "surface": "GaP(110): unreconstructed, and the face of cleavage rather than the usual one of growth. It is clean. In the equation, * marks a group on the surface.", "molecules": ["diarsenic"], "series": [{"series": "adsorption of a growth species, as the crystal changes (reaction: As₂(g) → As₂*; face: (110); cover: none)", "what_changes": "the crystal", "here": "GaP"}, {"series": "adsorption of a growth species, as the face changes (reaction: As₂(g) → As₂*; crystal: GaP; cover: none)", "what_changes": "the face", "here": "(110)"}, {"series": "adsorption of a growth species, as the reaction changes (crystal: GaP; face: (110); cover: none)", "what_changes": "the reaction", "here": "As₂(g) → As₂*"}], "method": {"slab": "The slab has 5 atomic layers, and was built at the bulk's r²SCAN+rVV10 lattice constants. Its lowest layer is held, as is the underside's ending of H. The top's reconstruction and cover were chosen, and weren't tested against others. For this record DFT relaxed all but the 24 held atoms of the slab's 72 (Ga₃₀P₃₀H₁₂), in a periodic cell of 11.53 by 10.87 Å at 90° (1.25 nm²) that is 25 Å high. Any DFT that went into making the slab beforehand, as for its lattice constants, was done in our DFT code, another plane-wave PAW code.", "dft": "Plane-wave PAW DFT in VASP 6.6.1, with a cutoff of 500 eV, a 2×2 mesh of k-points shifted from Γ by 0.5 and 0.5 of a step, Gaussian smearing of 0.02 eV and a dipole correction. Each gas is one molecule in a box, at the same cutoff. The PAW datasets are VASP's As_d, Ga_d, H_GW and P_h, whose projectors are applied in real space on slabs. Structures were converged on r²SCAN+rVV10's own forces, to 0.03 eV/Å unless a doubt says otherwise, by our optimiser, in which a learned potential only chooses the next point. Each energy is then a single point from a fresh start, with its total moment held at a whole number. Where a closed shell on a slab had orbitals that polarise easily, or a narrow gap, a start with opposed moments was tried too, and a triplet if that won, if the gap was narrow or, in r²SCAN+rVV10, if one atom had filled and empty levels close together. A molecule with a small gap was tried at other total moments. Other methods began from r²SCAN+rVV10's moments, and on a slab kept an open shell's total. The lowest state is given, and that search can miss a lower one. The values in HSE06-D3(BJ), rev-vdW-DF2 and RPBE are such single points on r²SCAN+rVV10's structures, and not those methods' own minima or saddles. RPBE has no dispersion term, so can put a state that dispersion binds, as it does a large adsorbed molecule, far too high. Short launches in RPBE start each run, seed its spins, and print the charges of r²SCAN+rVV10's orbitals, which they then hold still. Their energies and forces, of which VASP can warn, aren't used.", "search": "Where a state's sites or forms were searched, that was done with the potential PET-MAD (PET-MAD-S 1.6, learned from r²SCAN without spin), with D3(BJ) added. DFT relaxed the lowest few, and its lowest is given, passing over any that were seen to have split or swapped atoms. A lower form may exist. The potential also began with the molecule inside the surface's bonds, and from the forms that like molecules took on like faces."}, "known_errors": ["This sort of step hasn't been checked against measurements. Where 17 of our saddles' energies from the gas were set against experiments, mostly for small molecules on silicon and metals, r²SCAN+rVV10 was off by 0.38 eV on average (70% of their mean size), and too low in 16. On the same structures the error was 0.30 eV (55%) in rev-vdW-DF2, 0.28 eV (51%) in RPBE. These checks, and any counts of repeated searches, are from calculations in our DFT code, another code. On our DFT code's structures for 81 cases, VASP's barriers and energies differed from that code's by a mean 0.016 eV in r²SCAN+rVV10 (1.4% of their mean size), by 0.009 eV or less in HSE06-D3(BJ) and RPBE (under 1%), and by 0.031 eV in rev-vdW-DF2 (3%). In the 38 quickest of 64 cases that were repeated whole, r²SCAN+rVV10's values differed by a median 0.013 eV (1%). But three of those searches ended with another path or site, and had values up to fourfold, or 1.5 eV, apart.", "In our DFT code, a finer k-mesh moved barriers and reaction energies by under 0.01 eV on average (under 1%), and by 0.17 eV at most.", "Energies are electronic ones, extrapolated to no smearing, with no zero-point, thermal or entropy terms and no spin–orbit coupling. They hold for this slab and coverage, and the slab's size wasn't varied for this case."], "doubts": ["Some of these results are doubtful; see the notes after them."], "values": [{"quantity": "adsorption energy", "definition": "The energy with the molecule in the lowest place that was found, less that of the surface and the molecule apart, so it's negative where it binds. No path from the gas was calculated.", "eV": {"r²SCAN+rVV10": -1.54, "HSE06-D3(BJ)": -1.86, "rev-vdW-DF2": -1.43, "RPBE": -0.68}, "agreement": "The slab's 3 methods with dispersion agree on the sign, and span 0.43 eV, or 28% of r²SCAN+rVV10's value. RPBE, without dispersion, has the same sign as r²SCAN+rVV10."}], "notes": ["HSE06-D3(BJ)'s exact exchange is on VASP's coarser grid (PRECFOCK = Fast). "], "states": {"about": "All of these are r²SCAN+rVV10's, unless a key names another method. An atom's number is its place in the cell, and a bonded neighbour is any atom within about 1.3 times the sum of the covalent radii, which at a saddle can be a mere contact. A slab's gap and edges are those of the whole thin slab at its k-points, surface states and underside included, so they aren't the material's own. Those points omit Γ, so they can overstate even the slab's gap, and serve only to compare states. Where a molecule has no bound empty level, its LUMO is a state of its box. The dipole is the whole cell's, and is positive where its positive end is on top. Bader's charges are from VASP's smooth valence density, in basins that critic2 found, and in tests lay up to 0.23 e from those of our DFT code (about 6% of Si's, and 10% of H's). ", "each": [{"state": "the surface", "formula": "Ga₃₀P₃₀H₁₂", "forms_relaxed_by_dft": 1, "gap_eV": {"r²SCAN+rVV10": 1.88, "HSE06-D3(BJ)": 2.34}, "band_edges_from_the_vacuum_eV": {"r²SCAN+rVV10": {"highest_filled": -5.79, "lowest_empty": -3.92}, "HSE06-D3(BJ)": {"highest_filled": -6.03, "lowest_empty": -3.69}}, "dipole_e_Å": -0.24}, {"state": "As₂ in the gas", "formula": "As₂", "bonded_neighbours_Å": {"As1": "As2 2.09", "As2": "As1 2.09"}, "bader_charges_e": {"As1": 0.02, "As2": 0.02}, "homo_lumo_gap_eV": {"r²SCAN+rVV10": 3.45, "HSE06-D3(BJ)": 4.02}}, {"state": "As₂ on the surface", "formula": "Ga₃₀As₂P₃₀H₁₂", "forms_relaxed_by_dft": 9, "bonded_neighbours_Å": {"As73": "P2 2.35, As74 2.43, Ga14 2.52", "As74": "As73 2.43, P1 2.46, Ga10 2.63"}, "bader_charges_e": {"As73": -0.17, "As74": -0.07}, "gap_eV": {"r²SCAN+rVV10": 1.66, "HSE06-D3(BJ)": 2.13}, "band_edges_from_the_vacuum_eV": {"r²SCAN+rVV10": {"highest_filled": -5.72, "lowest_empty": -4.07}, "HSE06-D3(BJ)": {"highest_filled": -5.95, "lowest_empty": -3.82}}, "dipole_e_Å": -0.26, "positions_Å": "P1 0.31 1.13 14.93; P2 3.90 2.33 16.20; Ga10 1.76 -2.68 14.88; Ga14 3.75 -0.19 13.07; As73 3.72 0.08 15.57; As74 1.49 -0.52 16.34"}]}, "notes_on_the_results": {"doubts": ["With the molecule on it, the slab's own P2–Ga14 parted, so the adsorption energy includes that opening."]}, "run_times": ["relaxations with the learned potential PET-MAD and D3(BJ), 2 runs (74 atoms): 88 to 137 s each on 8 vCPUs (AMD EPYC).", "r²SCAN+rVV10 relaxation in VASP, with the learned potential PET-MAD choosing the steps, 10 runs (72 to 74 atoms): 660 to 1,750 s each on 32 vCPUs (AMD EPYC, Intel Xeon).", "r²SCAN+rVV10 single point in VASP, after a rough start in RPBE, 10 runs (72 to 74 atoms): 441 to 2,718 s each on 32 vCPUs (AMD EPYC, Intel Xeon).", "rev-vdW-DF2 single point in VASP, after a rough start in RPBE, 2 runs (72 to 74 atoms): 280 to 693 s each on 32 vCPUs (AMD EPYC).", "RPBE single point in VASP, after a rough start in RPBE, 2 runs (72 to 74 atoms): 159 to 680 s each on 32 vCPUs (AMD EPYC).", "HSE06-D3(BJ) single point in VASP, after a rough start in RPBE, 2 runs (72 to 74 atoms): 1,335 to 6,490 s each on 32 vCPUs (AMD EPYC).", "r²SCAN+rVV10 relaxation of a molecule in VASP, with the learned potential PET-MAD choosing the steps (2 atoms): 71 s on 8 vCPUs (Intel Xeon).", "r²SCAN+rVV10 single point of a molecule in VASP, after a rough start in RPBE (2 atoms): 193 s on 8 vCPUs (AMD EPYC).", "rev-vdW-DF2 single point of a molecule in VASP, after a rough start in RPBE (2 atoms): 94 s on 8 vCPUs (AMD EPYC).", "RPBE single point of a molecule in VASP, after a rough start in RPBE (2 atoms): 54 s on 8 vCPUs (AMD EPYC).", "HSE06-D3(BJ) single point of a molecule in VASP, after a rough start in RPBE (2 atoms): 36 s on 8 vCPUs (AMD EPYC)."]}